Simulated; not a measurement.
{"formula": "Ca5Si4", "space_group": "C2/m", "property": "Bader charges", "method": {"name": "r²SCAN, with Bader's analysis of the density", "program": "our DFT code", "known_error": "In our tests on over 100 crystals, our DFT code's and VASP's mean charges of an element differed by 0.01 e in the median, and by about 0.3 e at most, in perchlorates, where our DFT code's match a calculation with all the electrons."}, "notes": ["Sites are numbered by element in the order of the structure's list, and are given only where an element's atoms differ by 0.05 e or more.", "A Bader charge is not an oxidation state: in a salt it's usually smaller, and in an alloy it also counts how the atoms share the space.", "Our own script averages the atoms' charges, and gives any maximum of the density on a bond between two like atoms of a non-metal or metalloid to those atoms.", "Electrons between the atoms, as in an electride, count as an atom's unless the density has a maximum there."], "values": {"mean_charges_e": {"Ca": 1.32, "Si": -1.64}, "charges_of_unlike_sites_e": {"Ca1": 1.26, "Ca2": 1.34, "Ca3": 1.32, "Si1": -1.38, "Si2": -1.91}, "mean_basin_volumes_Å3": {"Ca": 15.6, "Si": 36.5}}, "structure": {"cell": {"a": 10.653, "b": 4.576, "c": 9.902, "beta": 111.62}, "sites": [["Ca", "2a", 0, 0, 0], ["Ca", "4i", 0.1025, 0, 0.3967], ["Ca", "4i", 0.2419, 0, 0.823], ["Si", "4i", 0.3953, 0, 0.3907], ["Si", "4i", 0.4517, 0, 0.1736]], "relaxed_in": "r²SCAN", "starting_structure": "a calculated one from the Alexandria database"}, "ground_state": {"method": "r²SCAN", "program": "our DFT code", "energy_above_hull_meV_per_atom": 32, "magnetic_order": "none"}, "run_times": {"this_property": ["Our DFT code, r²SCAN single point with Bader charges (9 atoms, 480 k-points): 9 s on 16 vCPUs (AMD EPYC)."]}}